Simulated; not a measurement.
{"formula": "C12H16CaCl2N4O4", "space_group": "C2/c", "property": "band gap", "method": {"name": "HSE06, without phonons or spin–orbit coupling, but for the values that name the coupling", "program": "dft", "known_error": "In our tests on crystals of molecules or rare-gas atoms, HSE06's gap was 2 to 4.6 eV narrower than our G₀W₀'s and 3.8 narrower than one measured band gap, though 0.3 above one edge of absorption."}, "notes": ["HSE06's band edges were sought on its k-mesh, at points where the ground state's bands lie at or near their edges, and where its own levels pointed to a narrower gap. So a place that symmetry doesn't fix is usually taken from those bands, and is only rough.", "Coordinates of k are in the reciprocal axes of the conventional cell."], "structure": {"cell": {"a": 21.438, "b": 6.715, "c": 12.701, "beta": 118.21}, "sites": [["Ca", "4e", 0, 0.0509, 0.25], ["C", "8f", 0.1425, 0.4299, 0.9427], ["C", "8f", 0.1567, 0.3954, 0.0598], ["C", "8f", 0.1707, 0.0638, 0.4919], ["C", "8f", 0.1974, 0.4865, 0.9206], ["C", "8f", 0.2265, 0.0272, 0.8685], ["C", "8f", 0.2351, 0.0082, 0.4827], ["O", "8f", 0.0259, 0.2965, 0.144], ["O", "8f", 0.1121, 0.0648, 0.4001], ["N", "8f", 0.1773, 0.1113, 0.5978], ["N", "8f", 0.2212, 0.4167, 0.1535], ["H", "8f", 0.0049, 0.2709, 0.0581], ["H", "8f", 0.0303, 0.4413, 0.151], ["H", "8f", 0.0895, 0.4083, 0.8704], ["H", "8f", 0.1151, 0.3474, 0.0796], ["H", "8f", 0.1327, 0.1503, 0.6022], ["H", "8f", 0.1743, 0.0098, 0.7926], ["H", "8f", 0.1873, 0.4893, 0.3293], ["H", "8f", 0.2242, 0.1102, 0.6757], ["Cl", "8f", 0.0383, 0.2367, 0.6342]], "relaxed_in": "r²SCAN+rVV10", "starting_structure": "a measured one from the Crystallography Open Database"}, "values": {"band_gap_eV": 4.84, "gap_type": "direct", "valence_top_at": "near k = (0, 0.26, 0)", "conduction_bottom_at": "near k = (0, 0.26, 0)", "least_direct_gap_eV": 4.84, "band_gap_with_spin_orbit_eV": 4.84}, "ground_state": {"method": "r²SCAN+rVV10", "program": "dft", "energy_above_hull_meV_per_atom": 157, "band_gap_eV": 3.91, "magnetic_order": "none"}, "notes_on_the_results": {"notes": ["Spin–orbit coupling doesn't change the gap in r²SCAN on this structure, and so is taken not to change HSE06's."]}, "run_times": {"this_property": ["HSE06 single point with band energies (78 atoms, 9 k-points, bands at 8 k-points): 59 s on 32 vCPUs (Intel Xeon).", "r²SCAN single point, 2 runs (78 atoms): 18 s (16 k-points) and 43 s (54 k-points) on 16 vCPUs (Intel Xeon).", "r²SCAN single point with band energies, 2 runs (78 atoms, 16 k-points): 35 s (bands at 32 k-points) and 79 s (bands at 52 k-points) on 16 vCPUs (Intel Xeon).", "r²SCAN+SOC single point with band energies (78 atoms, 16 k-points, with a search for the band edges over many further k-points): 50 s on 16 vCPUs (Intel Xeon).", "Together these used 91 vCPU-minutes.", "Of these, the runs added for a study of the band edges with spin–orbit coupling (methods run: r²SCAN, r²SCAN+SOC) used 60 vCPU-minutes.", "A calculation may also rest on runs that weren't added for it."]}}